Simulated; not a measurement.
{"material": "amorphous SiO₂/largely crystalline HfO₂ with an oxide layer of 75% Nb and 25% Ac", "family": "dipole layers between amorphous silica and largely crystalline hafnia", "design": {"dopant": "Ac", "codopant": "Nb", "share": 75}, "added_cations_1e14_per_cm2": {"Ac": 1.81, "Nb": 5.44}, "method": "Learned potentials made this structure. NEP89 quenched the two films, and PET-MAD relaxed them, and then, with every mass set to 25 u, melted the middle of the stack at 5000 K, held it at 3200 K for 4.5 ps, cooled it to 1400 K in 9 ps and then to 100 K, and relaxed it. r²SCAN at 500 eV (PAW, Γ point, dipole correction) then relaxed it for up to 12 steps, towards 0.12 eV/Å. Atoms tagged 0 stayed where the potentials put them, and those tagged 2 moved as one body. The undoped stacks' and crystalline oxides' values were calculated beforehand in the DFT code, with the same PAW files. A threshold shift is the vacuum step of a blank, which is the same stack with a layer of HfO₂, less this stack's.", "check_against_measurements": "This method missed its check: for six elements, differences between mean shifts were 0.32 V off, where 0.25 was allowed and predicting no change gives 0.44. That supports a large change's direction, and not its size. The other quantities are unchecked. No measured shift was compared for Ac. No measured shift was compared for Nb.", "limits": "There is no silicon channel, gate metal or fixed charge, and the layer was put at the interface by hand. The potentials have no explicit long-range electrostatics. PET-MAD's energies favour large dipoles more than r²SCAN's do, so it probably exaggerates differences between layers. The slab's free faces can set its gap. The melt's height is fixed by an assumed volume for each oxide, which the added thickness mostly repeats.", "note": "This is one small glass. Its step scatters from glass to glass by 0.6 to 1.2 V, depending on the layer, so only the mean of many is a prediction. A state's shares are as the DFT code divides it among the atoms, and another division would give other shares.", "zero_of_the_shifts": "The blank only adds HfO₂ to HfO₂, which should shift nothing, yet its vacuum step lies 0.26 ± 0.05 V from that of the stack with no layer, for an unknown cause. So the zero of these shifts is unsure by about that much, and those from the blank were mostly more negative than the measured ones. This layer's mean shift is negative from the blank and positive from the stack with no layer, so the calculation doesn't show which way it moves a threshold.", "threshold_shift_of_all_cells_V": {"mean": -0.181, "standard_error": 0.074, "cells": 128, "mean_from_the_stack_with_no_layer": 0.084}, "r2SCAN": {"vacuum_step_hafnia_less_silica_eV": -0.497, "slab_gap_eV": 3.108, "highest_filled_state_shares": {"O": 0.95, "Si": 0.0, "Hf": 0.04, "Nb": 0.01, "Ac": 0.0}, "lowest_empty_state_shares": {"O": 0.31, "Si": 0.03, "Hf": 0.0, "Nb": 0.66, "Ac": 0.01}, "threshold_shift_V": -1.193, "largest_force_left_eV_per_angstrom": 0.2, "dopants": {"Ac": {"effective_coordination_number": 5.44, "oxygen_bond_angstrom": 2.526, "share_of_its_oxygens_on_Si": 0.17, "share_of_its_oxygens_on_Hf": 0.58}, "Nb": {"effective_coordination_number": 5.04, "oxygen_bond_angstrom": 1.946, "share_of_its_oxygens_on_Si": 0.18, "share_of_its_oxygens_on_Hf": 0.64}}, "Si_O_Si_bridges": 45, "oxygens_on_one_Si": 7, "O_O_bonds": 0}, "structure_from_the_learned_potentials": {"cell_angstrom": [10.5, 10.5, 30.0], "elements": "O O O O O O O O O Si O O Si Si O Si Si Si O O O O O O O Si O O O O O Si O O O O O O O O O O Si Si Si O Si O O O Si O O O Si Si O O Si Si Si O Si O Si Si O O Si O Si Si O Hf O O O O O O O Hf Hf O O O Hf Hf O Hf O O O Hf Hf O Hf O O O Hf O O O O O O Hf O O O O Hf O O Hf O Hf Hf O O O O Hf O Hf O O O O O Hf O Hf Hf O Hf Hf O Hf O Hf O O Nb Nb O O O O O O O O Nb Ac O Nb Nb O O O O Ac Nb O O O O O", "tags": "10010001001010111010110111011000110111100011001000000010111011111011000022212112122111212112221111111212121121222111112212211211122222122122212211111111111111111111111111", "positions_angstrom": [[2.553, 2.393, 10.45], [7.977, 2.748, 7.031], [0.426, 9.484, 7.613], [2.576, 9.943, 12.681], [2.584, 2.646, 5.903], [4.185, 0.449, 6.364], [9.515, 9.741, 5.426], [1.752, 5.747, 10.091], [2.039, 4.202, 7.93], [7.746, 1.691, 8.226], [1.45, 1.913, 12.801], [6.371, 1.012, 7.77], [1.815, 1.22, 9.621], [0.568, 9.525, 5.987], [5.023, 4.75, 13.86], [5.164, 4.619, 9.644], [1.621, 6.114, 11.731], [9.56, 9.828, 8.401], [6.747, 8.764, 10.238], [1.297, 8.131, 5.489], [8.478, 6.003, 10.4], [5.404, 0.541, 10.405], [8.597, 4.931, 5.789], [8.622, 8.068, 12.013], [7.539, 2.054, 9.828], [2.283, 3.005, 11.946], [0.085, 3.268, 6.401], [3.498, 9.036, 16.134], [5.097, 4.976, 11.244], [8.351, 9.051, 7.646], [9.152, 0.88, 8.231], [5.559, 10.349, 7.022], [3.737, 2.989, 12.647], [10.497, 6.218, 12.185], [2.138, 6.81, 7.665], [2.061, 10.217, 10.165], [9.383, 9.482, 9.971], [6.162, 2.723, 12.002], [1.618, 4.42, 12.087], [9.245, 4.48, 8.373], [2.243, 1.184, 8.056], [7.773, 6.522, 7.74], [8.944, 6.471, 11.923], [2.622, 9.117, 11.244], [9.147, 3.828, 6.865], [1.614, 5.299, 5.607], [5.05, 3.882, 12.456], [8.038, 7.598, 5.404], [1.598, 0.23, 5.654], [6.657, 4.666, 9.0], [1.607, 3.85, 6.411], [4.051, 5.562, 8.923], [10.165, 6.702, 6.769], [6.602, 9.758, 5.883], [5.993, 2.034, 10.504], [1.216, 6.734, 6.33], [9.13, 2.438, 12.572], [5.345, 7.095, 14.335], [5.332, 9.488, 9.883], [2.69, 1.112, 6.486], [4.011, 6.142, 14.124], [1.762, 7.8, 11.382], [8.108, 9.152, 10.993], [4.147, 8.802, 10.726], [1.349, 0.35, 13.209], [8.066, 5.465, 8.921], [5.007, 2.982, 9.622], [7.901, 0.087, 11.749], [8.619, 6.443, 6.368], [5.19, 9.317, 8.254], [2.451, 5.576, 8.678], [8.099, 9.102, 6.034], [5.646, 3.91, 22.779], [4.176, 7.41, 24.166], [2.881, 2.163, 24.541], [7.152, 5.63, 20.857], [5.323, 9.16, 24.592], [9.437, 8.035, 18.576], [1.204, 8.895, 17.286], [8.176, 3.911, 22.589], [6.959, 7.447, 18.97], [6.763, 5.66, 23.07], [1.512, 2.163, 23.066], [1.932, 0.382, 18.895], [7.118, 4.114, 18.806], [1.891, 5.552, 20.867], [1.513, 9.162, 23.064], [2.66, 7.43, 17.167], [0.074, 2.16, 24.593], [1.506, 0.324, 16.661], [4.327, 9.175, 20.63], [2.882, 9.164, 24.539], [2.88, 5.666, 24.54], [4.176, 0.41, 24.169], [8.283, 3.797, 20.46], [7.159, 2.154, 20.9], [3.21, 7.452, 20.53], [9.982, 3.862, 19.035], [1.394, 5.683, 17.453], [6.081, 9.035, 17.083], [3.28, 0.486, 20.434], [2.926, 7.412, 22.582], [1.82, 9.17, 20.941], [5.321, 5.659, 24.592], [6.199, 5.612, 16.874], [8.131, 5.663, 24.545], [7.512, 10.229, 18.761], [3.481, 3.972, 20.484], [0.396, 3.912, 22.78], [4.317, 4.39, 18.628], [0.397, 7.412, 22.779], [0.075, 9.162, 24.592], [9.427, 7.411, 24.172], [7.918, 5.953, 13.109], [4.261, 2.18, 20.563], [8.407, 7.497, 20.445], [9.044, 10.074, 16.124], [8.152, 8.783, 17.185], [4.175, 3.909, 24.17], [8.176, 0.411, 22.587], [6.996, 9.183, 20.961], [8.132, 2.163, 24.546], [8.178, 7.41, 22.587], [5.813, 5.733, 19.009], [4.207, 7.435, 18.562], [6.764, 2.162, 23.072], [1.93, 3.703, 19.129], [9.599, 2.152, 20.672], [1.67, 1.939, 20.894], [2.926, 0.412, 22.583], [5.648, 0.412, 22.78], [9.429, 0.41, 24.17], [0.398, 0.411, 22.776], [1.511, 5.663, 23.066], [5.803, 9.184, 19.19], [5.323, 2.16, 24.596], [6.764, 9.161, 23.069], [8.39, 0.4, 20.464], [5.65, 7.41, 22.778], [9.426, 3.911, 24.173], [8.132, 9.164, 24.544], [0.528, 9.173, 19.333], [2.924, 3.912, 22.585], [0.073, 5.662, 24.594], [6.979, 6.126, 14.8], [9.482, 1.194, 11.399], [7.52, 4.3, 15.128], [4.482, 5.819, 20.681], [9.579, 9.165, 20.826], [10.447, 10.446, 12.443], [5.335, 2.823, 16.526], [8.003, 7.34, 15.691], [0.252, 1.576, 10.016], [9.752, 5.962, 20.292], [6.883, 3.665, 16.862], [3.052, 3.637, 16.766], [1.028, 0.272, 14.766], [0.516, 2.088, 19.316], [4.777, 10.39, 16.479], [4.632, 0.191, 18.478], [3.271, 6.064, 15.604], [0.835, 2.102, 17.31], [5.935, 0.432, 15.178], [8.193, 1.195, 14.754], [0.763, 5.377, 19.237], [2.936, 6.311, 12.949], [8.156, 2.339, 16.773], [9.984, 0.443, 19.004], [3.249, 1.187, 16.325], [1.673, 7.35, 19.179]]}, "structure_after_r2SCAN": {"cell_angstrom": [10.5, 10.5, 30.0], "elements": "O O O O O O O O O Si O O Si Si O Si Si Si O O O O O O O Si O O O O O Si O O O O O O O O O O Si Si Si O Si O O O Si O O O Si Si O O Si Si Si O Si O Si Si O O Si O Si Si O Hf O O O O O O O Hf Hf O O O Hf Hf O Hf O O O Hf Hf O Hf O O O Hf O O O O O O Hf O O O O Hf O O Hf O Hf Hf O O O O Hf O Hf O O O O O Hf O Hf Hf O Hf Hf O Hf O Hf O O Nb Nb O O O O O O O O Nb Ac O Nb Nb O O O O Ac Nb O O O O O", "tags": "10010001001010111010110111011000110111100011001000000010111011111011000022212112122111212112221111111212121121222111112212211211122222122122212211111111111111111111111111", "positions_angstrom": [[2.596, 2.262, 10.541], [7.977, 2.748, 7.031], [0.426, 9.484, 7.613], [2.571, 9.996, 12.566], [2.584, 2.646, 5.903], [4.185, 0.449, 6.364], [9.515, 9.741, 5.426], [1.734, 5.731, 10.069], [2.039, 4.202, 7.93], [7.746, 1.691, 8.226], [1.533, 1.974, 12.998], [6.371, 1.012, 7.77], [1.842, 1.18, 9.612], [0.568, 9.525, 5.987], [5.109, 4.652, 13.804], [5.163, 4.601, 9.621], [1.67, 6.098, 11.701], [9.56, 9.828, 8.401], [6.764, 8.746, 10.262], [1.297, 8.131, 5.489], [8.533, 6.017, 10.355], [5.402, 0.507, 10.374], [8.597, 4.931, 5.789], [8.639, 7.998, 12.022], [7.537, 2.034, 9.817], [2.333, 2.962, 12.0], [0.085, 3.268, 6.401], [3.601, 9.116, 16.114], [5.126, 4.916, 11.222], [8.351, 9.051, 7.646], [9.152, 0.88, 8.231], [5.559, 10.349, 7.022], [3.811, 2.92, 12.648], [10.552, 6.174, 12.17], [2.138, 6.81, 7.665], [2.029, 10.144, 10.065], [9.373, 9.466, 9.96], [6.205, 2.656, 11.941], [1.724, 4.405, 12.077], [9.245, 4.48, 8.373], [2.243, 1.184, 8.056], [7.773, 6.522, 7.74], [8.995, 6.399, 11.898], [2.61, 9.101, 11.184], [9.147, 3.828, 6.865], [1.614, 5.299, 5.607], [5.116, 3.798, 12.408], [8.038, 7.598, 5.404], [1.598, 0.23, 5.654], [6.657, 4.666, 9.0], [1.607, 3.85, 6.411], [4.051, 5.562, 8.923], [10.165, 6.702, 6.769], [6.602, 9.758, 5.883], [5.965, 1.996, 10.465], [1.216, 6.734, 6.33], [9.206, 2.603, 12.218], [5.564, 6.978, 14.108], [5.346, 9.444, 9.884], [2.69, 1.112, 6.486], [4.182, 6.132, 13.916], [1.751, 7.792, 11.367], [8.132, 9.122, 11.031], [4.14, 8.766, 10.694], [1.329, 0.373, 13.116], [8.066, 5.465, 8.921], [5.005, 2.958, 9.571], [7.941, 0.073, 11.751], [8.619, 6.443, 6.368], [5.19, 9.317, 8.254], [2.451, 5.576, 8.678], [8.099, 9.102, 6.034], [5.924, 3.643, 22.38], [4.455, 7.144, 23.768], [3.159, 1.897, 24.143], [7.368, 5.39, 20.475], [5.601, 8.893, 24.193], [9.623, 7.75, 18.234], [1.275, 8.628, 16.898], [8.454, 3.645, 22.19], [7.136, 7.183, 18.542], [7.041, 5.393, 22.671], [1.79, 1.896, 22.668], [2.172, 0.085, 18.513], [7.399, 3.926, 18.434], [2.106, 5.298, 20.474], [1.792, 8.895, 22.666], [2.837, 7.325, 16.862], [0.353, 1.893, 24.194], [1.921, -0.004, 16.331], [4.563, 8.9, 20.29], [3.16, 8.898, 24.14], [3.158, 5.399, 24.142], [4.455, 0.143, 23.77], [8.584, 3.561, 20.064], [7.437, 1.909, 20.494], [3.435, 7.201, 20.15], [10.234, 3.582, 18.602], [1.571, 5.459, 17.088], [6.207, 8.913, 16.698], [3.56, 0.23, 20.042], [3.205, 7.145, 22.183], [2.058, 8.917, 20.552], [5.6, 5.393, 24.193], [6.224, 5.197, 16.5], [8.409, 5.396, 24.147], [7.738, 9.953, 18.388], [3.695, 3.669, 20.098], [0.674, 3.646, 22.381], [4.58, 4.069, 18.273], [0.676, 7.146, 22.38], [0.353, 8.895, 24.193], [9.706, 7.145, 23.773], [7.998, 5.696, 12.972], [4.529, 1.926, 20.258], [8.605, 7.238, 20.036], [9.066, 9.634, 15.645], [8.264, 8.459, 16.844], [4.454, 3.643, 23.771], [8.455, 0.145, 22.189], [7.226, 8.902, 20.559], [8.411, 1.897, 24.148], [8.456, 7.144, 22.189], [5.997, 5.472, 18.692], [4.431, 7.19, 18.226], [7.042, 1.895, 22.673], [2.167, 3.48, 18.71], [9.872, 1.903, 20.268], [1.963, 1.728, 20.47], [3.204, 0.145, 22.184], [5.927, 0.145, 22.381], [9.707, 0.144, 23.772], [0.676, 0.145, 22.377], [1.79, 5.397, 22.667], [5.979, 8.95, 18.803], [5.601, 1.894, 24.198], [7.043, 8.895, 22.67], [8.632, 0.16, 20.057], [5.929, 7.144, 22.38], [9.705, 3.644, 23.775], [8.41, 8.897, 24.146], [0.713, 8.919, 18.965], [3.202, 3.645, 22.186], [0.352, 5.395, 24.196], [7.035, 5.753, 14.675], [9.401, 1.294, 11.118], [7.514, 3.832, 14.845], [4.691, 5.539, 20.321], [9.802, 8.911, 20.45], [10.467, 10.648, 12.238], [5.554, 2.125, 16.532], [8.16, 6.852, 15.555], [0.3, 1.63, 9.88], [9.934, 5.642, 19.908], [7.031, 3.224, 16.631], [3.223, 3.454, 16.357], [0.907, 0.08, 14.617], [0.786, 1.829, 18.891], [5.113, 10.52, 16.166], [4.862, 0.043, 18.253], [3.42, 6.046, 15.353], [1.202, 1.848, 16.948], [6.215, 0.263, 14.769], [8.588, 0.965, 14.438], [0.98, 5.121, 18.846], [3.098, 6.304, 12.754], [8.4, 2.061, 16.591], [10.213, 0.197, 18.597], [3.476, 1.058, 15.65], [1.887, 7.121, 18.812]]}, "run_times": ["melt and quench of 2 cells with the learned potential PET-MAD, 64 runs (170 atoms): 3,037 to 6,193 s each on 4 vCPUs (AMD EPYC, Intel Xeon).", "r²SCAN relaxation, 128 runs (170 atoms): 350 to 2,711 s each on 16 vCPUs (AMD EPYC, Intel Xeon).", "HSE06 single point, 4 runs (170 atoms): 1,071 to 3,193 s each on 16 vCPUs (AMD EPYC, Intel Xeon)."]}